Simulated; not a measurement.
{"formula": "RbCl", "space_group": "Fm-3m", "property": "the elastic constants, and the bulk, shear and Young's moduli", "method": {"name": "small strains, starting from the crystal as relaxed in MS2", "program": "VASP 6.6.1", "run_in": "MS2", "as_run": ["VASP strained the relaxed crystal, in MS2."], "in_general": "The cell is strained slightly along each independent direction, its atoms are relaxed, and the elastic constants are read from the stresses, in the ground state's own method and magnetic order. The moduli are Hill's means for a dense polycrystal at 0 K. They say how a perfect crystal gives at first, and nothing of when it yields or breaks. Our DFT code, VASP or ABINIT gives the forces and stresses, and our own scripts fit the constants to them. Outside our DFT code they also relax the atoms, and they correct VASP's stress for its cutoff."}, "notes": ["VASP strained the relaxed crystal, in MS2."], "caution": "Some of these results are doubtful; see the notes after them.", "structure": {"cell": {"a": 6.593}, "sites": [["Rb", "4a", 0, 0, 0], ["Cl", "4b", 0.5, 0.5, 0.5]], "relaxed_in": "MS2", "starting_structure": "a measured one from the Crystallography Open Database"}, "values": {"bulk_modulus_in_GPa": 17, "shear_modulus_in_GPa": 8, "Young's_modulus_in_GPa": 22}, "notes_on_the_results": {"notes": ["Elastic constants in GPa (atoms relaxed under strains of about 1%): C₁₁ = 38.8, C₁₂ = 5.5, C₄₄ = 5.2.", "A polycrystal, by Hill's mean: bulk modulus 16.6 GPa, shear modulus 8.5 GPa, Young's modulus 21.7 GPa, Poisson's ratio 0.28. The crystal is so anisotropic that the mean is only a rough guide, since Reuss's and Voigt's bounds put the shear modulus between 7.1 and 9.8 GPa."]}, "run_times": {"this_calculation": ["The learned potential PET-OMat, finite-difference Hessian to precondition DFT's relaxation, 2 runs (2 atoms): 1 s each on 4 vCPUs (AMD EPYC).", "VASP, MS2 relaxation in a fixed cell for the elastic constants, 2 runs (2 atoms, 7×7×7 k-mesh, 1 step): 35 to 36 s each on 4 vCPUs (Intel Xeon).", "Together these used 4.9 vCPU-minutes."]}}